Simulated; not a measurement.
{"formula": "YbS", "space_group": "Fm-3m", "property": "the elastic constants, and the bulk, shear and Young's moduli", "method": {"name": "small strains, starting from the crystal as relaxed in LDA", "program": "our DFT code", "run_in": "LDA", "as_run": ["Our DFT code strained the relaxed crystal, in LDA."], "in_general": "The cell is strained slightly along each independent direction, its atoms are relaxed, and the elastic constants are read from the stresses, in the ground state's own method and magnetic order. The moduli are Hill's means for a dense polycrystal at 0 K. They say how a perfect crystal gives at first, and nothing of when it yields or breaks. Our DFT code, VASP or ABINIT gives the forces and stresses, and our own scripts fit the constants to them. Outside our DFT code they also relax the atoms, and they correct VASP's stress for its cutoff."}, "notes": ["Our DFT code strained the relaxed crystal, in LDA."], "values": {"bulk_modulus_in_GPa": 80, "shear_modulus_in_GPa": 63, "Young's_modulus_in_GPa": 149}, "structure": {"cell": {"a": 5.395}, "sites": [["Yb", "4a", 0, 0, 0], ["S", "4b", 0.5, 0.5, 0.5]], "relaxed_in": "LDA", "starting_structure": "a measured one from the Crystallography Open Database"}, "notes_on_the_results": {"notes": ["Elastic constants in GPa (atoms relaxed under strains of about 2%): C₁₁ = 221, C₁₂ = 10.3, C₄₄ = 43.6.", "A polycrystal, by Hill's mean: bulk modulus 80.4 GPa, shear modulus 62.6 GPa, Young's modulus 149 GPa, Poisson's ratio 0.19."]}, "run_times": {"this_calculation": ["Our DFT code, LDA relaxation in a fixed cell for the elastic constants, 2 runs (2 atoms, 21×21×21 k-mesh, 1 step): 5 to 15 s each on 16 vCPUs (Intel Xeon)."]}}